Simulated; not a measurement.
{"formula": "Ba3InP", "space_group": "C2/m", "property": "band gap", "method": {"name": "HSE06, without phonons or spin–orbit coupling", "program": "dft", "known_error": "In our tests HSE06 closed several narrow gaps, of up to 0.3 eV, and an optical one of 0.75 eV. A zero can also be false where the real crystal has a lower symmetry."}, "caution": "The crystal's structure or ground state is in some doubt; see the notes after the results.", "values": {"band_gap_eV": 0.0}, "structure": {"cell": {"a": 14.352, "b": 6.311, "c": 9.628, "beta": 108.86}, "sites": [["Ba", "4i", 0.0853, 0, 0.2344], ["Ba", "4i", 0.1881, 0, 0.6555], ["Ba", "4i", 0.3679, 0, 0.1104], ["In", "4i", 0.4085, 0, 0.534], ["P", "4i", 0.1388, 0, 0.9512]], "relaxed_in": "r²SCAN+rVV10", "starting_structure": "a calculated one from the Alexandria database"}, "ground_state": {"method": "r²SCAN+rVV10", "program": "dft", "energy_above_hull_meV_per_atom": 65, "band_gap_eV": 0.0, "magnetic_order": "ferromagnetic", "kind_of_order_is_decided_in_this_method": false}, "notes_on_the_results": {"notes": ["Neither spin has a gap at the Fermi level in HSE06.", "The remaining notes are on the crystal's structure and ground state.", "The magnetic order is undecided, since no order with opposed spins was tried. DFT often gives a metal weak moments that the real one lacks, so this one's may not be real."]}, "run_times": {"this_property": ["HSE06 single point with band energies (10 atoms, 36 k-points, bands at 11 k-points, spin-polarised): 69 s on 16 vCPUs (AMD EPYC)."]}}